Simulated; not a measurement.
{"formula": "Cu6GaSn", "space_group": "Pmm2", "property": "electric field gradients and quadrupole couplings", "method": {"name": "r²SCAN", "program": "dft", "known_error": "In our tests on 74 crystals, 83 quadrupole couplings of various elements lay typically 10% from the measured ones, and within 25% four times in five, though small ones can be far off."}, "notes": ["The gradients are for atoms at rest. Vzz is the tensor's principal value of largest size. A coupling is the size of eQVzz/h, for the isotope's tabulated quadrupole moment Q (Stone, IAEA, INDC(NDS)-0833, 2021). A site's number counts its element's sites in the structure's order.", "Spin–orbit coupling is left out, which can move the gradients at and beside Sn. In our tests it moved some heavy elements' by next to nothing, and Bi's in Bi₂Se₃ by over half.", "The remaining notes are on the crystal's structure and ground state.", "r²SCAN puts grey tin, the reference for Sn, about 0.1 eV per atom too far below white tin, the metal (against the real difference in Mehl et al., arXiv:2010.07168). So a metal's formation energy can be about 0.1 eV too high for each Sn atom, as our fit to measured intermetallics also finds, with a wide scatter. That changes its energy above the hull only where elemental Sn is a competing phase."], "caution": "Some of these results are doubtful; see the notes after them.", "values": {"sites": {"Cu1": {"Vzz_1e21_V_per_m2": 0.33, "asymmetry": 0.94, "Vzz_axis": "along a", "isotope": "63Cu", "quadrupole_coupling_size_MHz": 1.73, "highest_NQR_line_MHz": 0.985}, "Cu2": {"Vzz_1e21_V_per_m2": 1.56, "asymmetry": 0.82, "Vzz_axis": "along b (towards a neighbouring Sn)", "isotope": "63Cu", "quadrupole_coupling_size_MHz": 8.28, "highest_NQR_line_MHz": 4.58}, "Cu3": {"Vzz_1e21_V_per_m2": 1.41, "asymmetry": 0.79, "Vzz_axis": "along its bonds to Cu and Ga", "isotope": "63Cu", "quadrupole_coupling_size_MHz": 7.5, "highest_NQR_line_MHz": 4.12}, "Cu4": {"Vzz_1e21_V_per_m2": 0.54, "asymmetry": 0.01, "Vzz_axis": "at 75° to its shortest bond (to Cu)", "isotope": "63Cu", "quadrupole_coupling_size_MHz": 2.88, "highest_NQR_line_MHz": 1.44}, "Ga": {"Vzz_1e21_V_per_m2": 1.48, "asymmetry": 0.56, "isotope": "69Ga", "quadrupole_coupling_size_MHz": 6.14, "highest_NQR_line_MHz": 3.23}, "Sn": {"Vzz_1e21_V_per_m2": 1.55, "asymmetry": 0.36}}}, "structure": {"cell": {"a": 4.242, "b": 5.394, "c": 4.577}, "sites": [["Cu", "1a", 0, 0, 0], ["Cu", "1d", 0.5, 0.5, 0.3617], ["Cu", "2g", 0, 0.2641, 0.5349], ["Cu", "2h", 0.5, 0.2641, 0.8619], ["Ga", "1b", 0, 0.5, 1.0286], ["Sn", "1c", 0.5, 0, 0.3663]], "relaxed_in": "r²SCAN", "starting_structure": "a guess, made by putting other elements into a known structure and scaling its cell"}, "ground_state": {"method": "r²SCAN", "program": "dft", "energy_above_hull_meV_per_atom": 32, "magnetic_order": "none"}, "notes_on_the_results": {"notes": ["At Cu1, a coarser mesh of k-points changes the gradient by 23%.", "At Cu4, a coarser mesh of k-points changes the gradient by 12%.", "By Löwdin's projections, Cu2's d orbitals hold 9.76 electrons, and dxy + dx²−y² − (dxz + dyz)/2 − dz² is +0.01, with z along the axis of Vzz; Cu3's d orbitals hold 9.77 electrons, and dxy + dx²−y² − (dxz + dyz)/2 − dz² is 0.00, with z along the axis of Vzz; Cu4's d orbitals hold 9.76 electrons, and dxy + dx²−y² − (dxz + dyz)/2 − dz² is +0.01, with z along the axis of Vzz. These counts move charge from anions to cations, so they compare only between sites with like neighbours, and to about 0.03 electron. A positive imbalance makes Vzz more positive, but uneven p orbitals, which aren't counted, often outweigh it.", "At Ga and Sn, a coarser mesh of k-points may change the gradient by up to a quarter, or by 0.04 × 10²¹ V/m² where it is small.", "Where the asymmetry is near 1, Vzz's sign and axis say little."]}, "run_times": {"this_property": ["r²SCAN single point with electric field gradients, 2 runs (8 atoms): 32 s (3,640 k-points) and 48 s (1,760 k-points) on 16 vCPUs.", "r²SCAN single point (8 atoms, 864 k-points): 67 s on 4 vCPUs (AMD EPYC).", "Together these used 26 vCPU-minutes."]}}